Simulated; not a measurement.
{"formula": "Rb2KTl3Br6", "space_group": "C2/m", "property": "relaxed structure and formation energy", "method": {"name": "r²SCAN+rVV10", "program": "our DFT code"}, "notes": ["A learned potential took the relaxation's first steps, and DFT finished it. No distortion of lower symmetry was looked for, except any that an order of spins or orbitals brings, so the crystal may be unstable against one.", "The values with spin–orbit coupling rest on a further run, with no atom moved. All the others leave it out. In our tests on six compounds, our DFT code and VASP differed by 0.01 eV per atom on average in the coupling's effect on the formation energy.", "The hull is built from a list of measured and predicted phases of these elements, in the same method. Most of those were relaxed by a learned potential and then loosely by DFT, which in a few left the potential's cell as it was.", "Without spin–orbit coupling, which lowers free atoms of Tl, Pb, Bi and Po, the cohesive energy is too high.", "A label such as Tl1 counts that element's sites, in the structure's order.", "The formation energy is relative to bcc Rb, bcc K, hcp Tl and solid Br₂.", "Our list of phases has no other structure of this formula, so none was compared.", "Without spin–orbit coupling, the gap in r²SCAN+rVV10 of a halide of Tl or Pb is typically about 10% too narrow.", "With spin–orbit coupling a gap in r²SCAN+rVV10 is usually too narrow, so it needn't be nearer the real one than the gap without."], "structure": {"cell": {"a": 20.583, "b": 4.715, "c": 9.462, "beta": 103.29}, "sites": [["Rb", "4i", 0.3344, 0, 0.6693], ["K", "2a", 0, 0, 0], ["Tl", "2c", 0, 0, 0.5], ["Tl", "4i", 0.3325, 0, 0.1656], ["Br", "4i", 0.1629, 0, 0.0752], ["Br", "4i", 0.165, 0, 0.5856], ["Br", "4i", 0.4967, 0, 0.2439]], "relaxed_in": "r²SCAN+rVV10", "before_relaxation": {"source": "a calculated one from the Alexandria database", "space_group": "C2/m", "cell": {"a": 21.035, "b": 4.829, "c": 9.657, "beta": 103.1}, "sites": [["Rb", "4i", 0.3342, 0, 0.6704], ["K", "2a", 0, 0, 0], ["Tl", "2c", 0, 0, 0.5], ["Tl", "4i", 0.3345, 0, 0.1674], ["Br", "4i", 0.1638, 0, 0.0736], ["Br", "4i", 0.1652, 0, 0.5854], ["Br", "4i", 0.497, 0, 0.2435]]}}, "values": {"formation_energy_eV_per_atom": -1.445, "energy_above_hull_meV_per_atom": 23, "cohesive_energy_eV_per_atom": 2.99, "band_gap_eV": 3.61, "gap_is_direct": true, "least_direct_gap_eV": 3.61, "density_g_per_cm3": 4.84, "volume_Å3_per_atom": 37.24, "magnetic_order": "none", "formation_energy_with_spin_orbit_eV_per_atom": -1.401, "band_gap_with_spin_orbit_eV": 3.38, "least_direct_gap_with_spin_orbit_eV": 3.38, "dimensions_of_bonding": 3, "is_polar": false, "nearest_neighbours_Å": {"K–Br": 3.26, "Tl–Br": 3.29, "Rb–Br": 3.37}, "neighbours": {"Rb": "6 Br (4 at 3.37, 1 at 3.38 and 1 at 3.39 Å) [RbBr₆ octahedron]", "K": "6 Br (2 at 3.26 and 4 at 3.31 Å) [KBr₆ octahedron]", "Tl1": "6 Br (2 at 3.31 and 4 at 3.37 Å) [TlBr₆ octahedron]", "Tl2": "6 Br at 3.29 to 3.40 Å [TlBr₆ octahedron]", "Br1": "1 K at 3.26 Å, 3 Tl (2 at 3.30 and 1 at 3.40 Å) and 2 Rb at 3.37 Å", "Br2": "3 Tl (1 at 3.31 and 2 at 3.32 Å) and 3 Rb (2 at 3.37 and 1 at 3.39 Å)", "Br3": "3 Tl (1 at 3.29 and 2 at 3.37 Å), 2 K at 3.31 Å and 1 Rb at 3.38 Å"}, "lowest_mixture_of_other_formulas": [{"formula": "TlBr", "space_group": "Pm-3m", "share_of_atoms": 0.5, "formation_energy_eV_per_atom": -0.954, "structure_is_from": "the Materials Project"}, {"formula": "RbBr", "space_group": "Pm-3m", "share_of_atoms": 0.333, "formation_energy_eV_per_atom": -1.985, "structure_is_from": "the Materials Project"}, {"formula": "KBr", "space_group": "Fm-3m", "share_of_atoms": 0.167, "formation_energy_eV_per_atom": -1.979, "structure_is_from": "the Materials Project"}], "energy_above_that_mixture_meV_per_atom": 23}, "notes_on_the_results": {"notes": ["Through its 6 Br, each Tl shares edges with 6 Tl. That count leaves out Rb and K.", "The RbBr in the mixture lies 3 meV per atom below its usual form, which is in space group Fm-3m (COD 9009737).", "No moments survive from a start with parallel spins.", "The band gap is direct, at the zone-boundary point k = (1, 0, −0.5). Here k is in the reciprocal axes of the conventional cell."], "on_the_method": {"known_error": "On compounds with a large volume per atom in our tests, it missed measured formation enthalpies by 0.06 eV per atom and volumes by 1.7% on average. Its competing phases and elements may have used any of our builds. Put on one zero, their energies agreed within 0.13 meV per atom in nine of ten, but about one magnetic run in fifty ended in another state."}}, "run_times": {"relaxation_and_ground_state": ["The learned potential PET-MAD, first guess at the structure, which DFT may not use (12 atoms): 12 s on 4 vCPUs (AMD EPYC).", "Our DFT code, r²SCAN+rVV10 single point, 2 runs (12 atoms): 8 s (15 k-points) and 11 s (25 k-points, spin-polarised) on 4 vCPUs.", "Our DFT code, r²SCAN+rVV10 relaxation, 2 runs (12 atoms): 6 s (25 k-points, 7 steps) and 10 s (96 k-points, 2 steps) on 16 vCPUs.", "Our DFT code, r²SCAN+rVV10 single point with band energies, 2 runs (12 atoms, 24 k-points): 5 s (bands at 75 k-points) and 9 s (bands at 33 k-points) on 16 vCPUs.", "Our DFT code, r²SCAN+rVV10 single point with band energies (12 atoms, 24 k-points, bands at 18 k-points): 14 s on 4 vCPUs (Intel Xeon).", "Our DFT code, r²SCAN+rVV10+SOC single point with band energies, 2 runs (12 atoms, 15 k-points): 11 s (bands at 9 k-points) and 13 s (with a search for the band edges over many further k-points) on 16 vCPUs (Intel Xeon).", "Together these used 17 vCPU-minutes."]}}